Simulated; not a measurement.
{"formula": "LiHoGe", "space_group": "P-62m", "property": "Bader charges", "method": {"name": "r²SCAN, with Bader's analysis of the density", "program": "our DFT code", "known_error": "In our tests on ten compounds of lanthanides with 4f in the core, our DFT code's charge on the lanthanide was 0.03 to 0.08 e higher than VASP's, and no other element's differed by more."}, "notes": ["Sites are numbered by element in the order of the structure's list, and are given only where an element's atoms differ by 0.05 e or more.", "A Bader charge is not an oxidation state: in a salt it's usually smaller, and in an alloy it also counts how the atoms share the space.", "Our own script averages the atoms' charges, and gives any maximum of the density on a bond between two like atoms of a non-metal or metalloid to those atoms.", "Electrons between the atoms, as in an electride, count as an atom's unless the density has a maximum there.", "The remaining notes are on the crystal's structure and ground state.", "Ho is calculated as trivalent, with its 4f electrons held in the core, so their moment and levels are left out. Its PAW file is pslibrary's, regenerated with an added f projector that was set by agreement with VASP."], "caution": "The crystal's structure or ground state is in some doubt; see the notes after the results.", "values": {"mean_charges_e": {"Li": 0.84, "Ho": 1.49, "Ge": -2.33}, "charges_of_unlike_sites_e": {"Ge1": -2.45, "Ge2": -2.27}, "mean_basin_volumes_Å3": {"Li": 3.6, "Ho": 18.6, "Ge": 37.7}}, "structure": {"cell": {"a": 7.019, "c": 4.212}, "sites": [["Li", "3f", 0.233, 0, 0], ["Ho", "3g", 0.5768, 0, 0.5], ["Ge", "1b", 0, 0, 0.5], ["Ge", "2c", "1/3", "2/3", 0]], "relaxed_in": "r²SCAN", "starting_structure": "a calculated one from the Materials Project"}, "ground_state": {"method": "r²SCAN", "program": "our DFT code", "energy_above_hull_meV_per_atom": 0, "magnetic_order_without_4f_moments": "none"}, "notes_on_the_results": {"notes": ["The remaining notes are on the crystal's structure and ground state.", "Learned potentials relaxed some other structures of this formula and put them higher, and DFT didn't calculate them, so one may still be lower.", "The ground state's bands, in r²SCAN, touch or overlap only slightly, and that functional can close a real gap."]}, "run_times": {"this_property": ["Our DFT code, r²SCAN single point with Bader charges (9 atoms, 588 k-points): 24 s on 4 vCPUs (AMD EPYC)."]}}